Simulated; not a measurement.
{"formula": "Ba4Au5Ge3", "space_group": "Cm", "property": "Mössbauer parameters", "of": {"nucleus": "197Au"}, "method": {"name": "r²SCAN", "program": "dft", "known_error": "Those of linear gold(I) were 11 to 38% too small, and those of square-planar gold(III) up to 1.9 mm/s off, most of all where the measured one is near zero."}, "notes": ["Spin–orbit coupling is left out, which can move the gradients at and beside Au. In our tests it moved some heavy elements' by next to nothing, and Bi's in Bi₂Se₃ by over half.", "Where the asymmetry is near 1, the signs and Vzz's axis say little.", "The line was fitted to shifts from −1.47 to +2.45 mm/s, so one outside that range may be further off."], "values": {"sites": {"Au1": {"isomer_shift_mm_per_s": null, "quadrupole_splitting_mm_per_s": 3.63, "Vzz_1e21_V_per_m2": 33.3, "asymmetry": 0.41, "Vzz_axis": "at 84° to its shortest bond (to Au)"}, "Au2": {"isomer_shift_mm_per_s": null, "quadrupole_splitting_mm_per_s": 4.03, "Vzz_1e21_V_per_m2": 38.0, "asymmetry": 0.03, "Vzz_axis": "at 89° to its shortest bond (to Ge)"}, "Au3": {"isomer_shift_mm_per_s": null, "quadrupole_splitting_mm_per_s": -4.8, "Vzz_1e21_V_per_m2": -43.5, "asymmetry": 0.5, "Vzz_axis": "along b"}, "Au4": {"isomer_shift_mm_per_s": null, "quadrupole_splitting_mm_per_s": 4.52, "Vzz_1e21_V_per_m2": 37.4, "asymmetry": 0.95, "Vzz_axis": "at 85° to its shortest bond (to Ge)"}, "Au5": {"isomer_shift_mm_per_s": null, "quadrupole_splitting_mm_per_s": -4.51, "Vzz_1e21_V_per_m2": -37.4, "asymmetry": 0.93, "Vzz_axis": "along b"}}}, "structure": {"cell": {"a": 12.035, "b": 4.678, "c": 11.698, "beta": 90.04}, "sites": [["Ba", "2a", 0, 0, 0], ["Ba", "2a", 0.1563, 0, 0.2744], ["Ba", "2a", 0.4348, 0, 0.5085], ["Ba", "2a", 0.697, 0, 0.7636], ["Au", "2a", 0.1427, 0, 0.5576], ["Au", "2a", 0.2835, 0, 0.9876], ["Au", "2a", 0.4416, 0, 0.2152], ["Au", "2a", 0.7375, 0, 0.4588], ["Au", "2a", 0.9719, 0, 0.7247], ["Ge", "2a", 0.4078, 0, 0.8009], ["Ge", "2a", 0.724, 0, 0.0776], ["Ge", "2a", 0.8628, 0, 0.256]], "relaxed_in": "r²SCAN", "starting_structure": "a guess, made by putting other elements into another crystal's structure, and relaxing or resizing it with learned potentials"}, "ground_state": {"method": "r²SCAN", "program": "dft", "energy_above_hull_meV_per_atom": 35, "magnetic_order": "none"}, "notes_on_the_results": {"notes": ["The parameters are for atoms at rest. Velocities are for the γ ray of 77.3 keV. The splitting has the sign of eQVzz, for the ground level's tabulated quadrupole moment Q of +547 mb (Stone, IAEA, INDC(NDS)-0833, 2021). A site's number counts its element's sites in the structure's order.", "At Au1 the isomer shift comes out as +5.58 mm/s.", "At Au2 the isomer shift comes out as +3.99 mm/s.", "At Au3 the isomer shift comes out as +4.79 mm/s.", "At Au4 the isomer shift comes out as +5.53 mm/s.", "At Au5 the isomer shift comes out as +4.82 mm/s.", "By Löwdin's projections in the DFT code, Au2's d orbitals hold 9.62 electrons, and dxy + dx²−y² − (dxz + dyz)/2 − dz² is −0.07, with z along the axis of Vzz; Au3's d orbitals hold 9.65 electrons, and dxy + dx²−y² − (dxz + dyz)/2 − dz² is +0.09, with z along the axis of Vzz; Au5's d orbitals hold 9.66 electrons, and dxy + dx²−y² − (dxz + dyz)/2 − dz² is +0.05, with z along the axis of Vzz. These counts move charge from anions to cations, so they compare only between sites with like neighbours, and to about 0.03 electron. A positive imbalance makes Vzz more positive, but uneven p orbitals, which aren't counted, often outweigh it.", "The isomer shift is against a source in Pt, from the density at the nucleus by a straight line that is fitted to the measured shifts of 12 sites. It misses those by nearly a fifth of their range, so the shift isn't given as a value."]}, "run_times": {"this_property": ["r²SCAN single point with electric field gradients (12 atoms, 648 k-points): 34 s on 16 vCPUs (AMD EPYC).", "r²SCAN single point with electric field gradients on a coarser k-mesh as a check (12 atoms, 288 k-points): 3.1 min on 4 vCPUs (Intel Xeon).", "r²SCAN single point (12 atoms, 288 k-points): 47 s on 16 vCPUs (AMD EPYC).", "Together these used 34 vCPU-minutes."]}}